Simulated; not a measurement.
{"formula": "HfZrCo2", "space_group": "P4/mmm", "property": "Bader charges", "method": {"name": "r²SCAN, with Bader's analysis of the density", "program": "our DFT code", "known_error": "In our tests on over 100 crystals, our DFT code's and VASP's mean charges of an element differed by 0.01 e in the median, and by about 0.3 e at most, in perchlorates, where our DFT code's match a calculation with all the electrons."}, "notes": ["A Bader charge is not an oxidation state: in a salt it's usually smaller, and in an alloy it also counts how the atoms share the space.", "Our own script averages the atoms' charges, and gives any maximum of the density on a bond between two like atoms of a non-metal or metalloid to those atoms.", "Electrons between the atoms, as in an electride, count as an atom's unless the density has a maximum there.", "The values leave out spin–orbit coupling.", "The remaining notes are on the crystal's structure and ground state.", "r²SCAN puts the magnetic metals Cr, Fe and Co too low in energy beside many of their compounds, so one that has been made can seem unstable, most of all where that element is among its competing phases.", "r²SCAN can give a metal moments that are too large, or that the real one lacks, and can choose the wrong order."], "structure": {"cell": {"a": 3.187, "c": 6.386}, "sites": [["Hf", "1a", 0, 0, 0], ["Zr", "1b", 0, 0, 0.5], ["Co", "2h", 0.5, 0.5, 0.2452]], "relaxed_in": "r²SCAN", "starting_structure": "a calculated one from the Alexandria database"}, "values": {"mean_charges_e": {"Hf": 1.36, "Zr": 1.37, "Co": -1.36}, "mean_basin_volumes_Å3": {"Hf": 14.2, "Zr": 14.3, "Co": 18.2}}, "ground_state": {"method": "r²SCAN", "program": "our DFT code", "energy_above_hull_meV_per_atom": 2, "magnetic_order": "ferromagnetic"}, "run_times": {"this_property": ["Our DFT code, r²SCAN single point with Bader charges (4 atoms, 3,468 k-points, spin-polarised): 91 s on 4 vCPUs (Intel Xeon)."]}}